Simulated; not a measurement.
{"formula": "LiAc2SbS6", "space_group": "P2_1/c", "property": "Bader charges", "method": {"name": "r²SCAN, with Bader's analysis of the density", "program": "our DFT code", "known_error": "In our tests on over 100 crystals, our DFT code's and VASP's mean charges of an element differed by 0.01 e in the median, and by about 0.3 e at most, in perchlorates, where our DFT code's match a calculation with all the electrons."}, "notes": ["A Bader charge is not an oxidation state: in a salt it's usually smaller, and in an alloy it also counts how the atoms share the space.", "Our own script averages the atoms' charges, and gives any maximum of the density on a bond between two like atoms of a non-metal or metalloid to those atoms.", "The values leave out spin–orbit coupling.", "The remaining notes are on the crystal's structure and ground state.", "The gap in r²SCAN is typically 20 to 30% too narrow, by our tests."], "structure": {"cell": {"a": 6.703, "b": 7.329, "c": 11.704, "beta": 124.41}, "sites": [["Li", "2a", 0, 0, 0], ["Ac", "4e", 0.2213, 0.0927, 0.751], ["Sb", "2d", 0.5, 0, 0.5], ["S", "4e", 0.1446, 0.1817, 0.4525], ["S", "4e", 0.2712, 0.7009, 0.4545], ["S", "4e", 0.3468, 0.0141, 0.251]], "relaxed_in": "r²SCAN", "starting_structure": "a calculated one from the Alexandria database"}, "values": {"mean_charges_e": {"Li": 0.9, "Ac": 2.13, "Sb": 1.76, "S": -1.15}, "mean_basin_volumes_Å3": {"Li": 3.6, "Ac": 24.2, "Sb": 14.5, "S": 28.4}}, "ground_state": {"method": "r²SCAN", "program": "our DFT code", "energy_above_hull_meV_per_atom": 31, "magnetic_order": "none"}, "run_times": {"this_property": ["Our DFT code, r²SCAN single point with Bader charges (20 atoms, 90 k-points): 33 s on 16 vCPUs (Intel Xeon)."]}}